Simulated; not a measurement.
{"formula": "Rb2NaInSb2", "space_group": "Ibam", "property": "Mössbauer parameters", "of": {"nucleus": "121Sb"}, "method": {"name": "r²SCAN+rVV10", "program": "dft", "known_error": "In our tests its isomer shifts missed 16 measured ones by 0.5 mm/s on average, and its quadrupole couplings missed 83 measured ones of various elements, three of them Sb's, by 10% in the median."}, "notes": ["The parameters are for atoms at rest. Velocities are for the γ ray of 37.13 keV. The coupling is eQVzz, for the ground level's tabulated quadrupole moment Q of −543 mb (Stone, IAEA, INDC(NDS)-0833, 2021).", "The isomer shift is against InSb, from the density at the nucleus by a straight line that is fitted to the measured shifts of 16 sites. In our tests that line put InSb itself at +0.47 mm/s, and not at zero. How well it ranks similar crystals hasn't been tested.", "Spin–orbit coupling is left out, which can move the gradients at and beside In and Sb. In our tests it moved some heavy elements' by next to nothing, and Bi's in Bi₂Se₃ by over half.", "The remaining notes are on the crystal's structure and ground state.", "Without spin–orbit coupling, a narrow gap in r²SCAN+rVV10 of a compound of Sb, Te, Hg or Tl can be too wide as well as too narrow.", "With spin–orbit coupling a gap in r²SCAN+rVV10 is usually too narrow, so it needn't be nearer the real one than the gap without."], "values": {"sites": {"Sb": {"isomer_shift_mm_per_s": 0.51, "quadrupole_coupling_mm_per_s": 10.15, "Vzz_1e21_V_per_m2": -23.1, "asymmetry": 0.02, "Vzz_axis": "at 87° to its shortest bond (to In)"}}}, "structure": {"cell": {"a": 7.223, "b": 16.509, "c": 7.247}, "sites": [["Rb", "8j", 0.2365, 0.171, 0], ["Na", "4a", 0, 0, 0.25], ["In", "4b", 0.5, 0, 0.25], ["Sb", "8j", 0.2201, 0.4003, 0]], "relaxed_in": "r²SCAN+rVV10", "starting_structure": "a calculated one, made by putting other elements into a structure from the Materials Project or the Crystallography Open Database and relaxing it with the learned potential PET-OMat"}, "ground_state": {"method": "r²SCAN+rVV10", "program": "dft", "energy_above_hull_meV_per_atom": 0, "magnetic_order": "none"}, "notes_on_the_results": {"notes": ["By Löwdin's projections, Sb's valence shell holds 1.65 s and 4.23 p electrons, of which the p orbital along the axis of Vzz holds 1.65 electrons, and the two across it 1.29 each on average. These counts move charge from anions to cations, so they compare only between sites with like neighbours, and to about 0.03 electron. In our tests such counts followed large changes of a gradient, but not always those of about 10%. In a few test crystals an s electron was worth about −19 mm/s of shift, and a p electron +1."]}, "run_times": {"this_property": ["r²SCAN+rVV10 single point with electric field gradients (12 atoms, 96 k-points): 23 s on 4 vCPUs (AMD EPYC).", "r²SCAN+rVV10 single point (12 atoms, 96 k-points): 31 s on 4 vCPUs (AMD EPYC).", "Together these used 3.6 vCPU-minutes."]}}